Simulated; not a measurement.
{"formula": "Na2DyHoTe4", "space_group": "P2/m", "property": "effective masses", "method": {"name": "r²SCAN+rVV10 without spin–orbit coupling or phonons, as the bare bands' conductivity masses, averaged over each edge's carriers at 300 K", "program": "Our DFT code and BoltzTraP2 26.3.1", "known_error": "We have no test with 4f electrons in the core, and in our tests against HSE06 with spin–orbit coupling, r²SCAN's mean masses were 8% off for the electrons of 12 semiconductors and 13% off for the holes of nine, which were mostly too light."}, "notes": ["A carrier's mass is the harmonic mean over directions.", "The distance to the next band is the least at one k-point, among the states within 0.1 eV of the edge.", "Spin–orbit coupling on its heavy atoms can change the masses markedly.", "Real 4f levels, which are left out, can lie within the gap, and then take the place of a band edge.", "Coordinates of k are in the reciprocal axes of the conventional cell.", "The remaining notes are on the crystal's structure and ground state.", "Dy and Ho are calculated as trivalent, with their 4f electrons held in the core, so those moments and levels are left out. Their PAW files are pslibrary's, regenerated with an added f projector that was set by agreement with VASP.", "The gap in r²SCAN+rVV10 is typically 20 to 30% too narrow, by our tests.", "With spin–orbit coupling a gap in r²SCAN+rVV10 is usually too narrow, so it needn't be nearer the real one than the gap without.", "The ground state's values with spin–orbit coupling are our DFT code's without it, plus the changes that VASP finds in r²SCAN, since our DFT code can't add it with our PAW files that hold 4f electrons in the core."], "caution": "The crystal's structure or ground state is in some doubt; see the notes after the results.", "structure": {"cell": {"a": 7.58, "b": 4.381, "c": 7.842, "beta": 108.81}, "sites": [["Na", "1a", 0, 0, 0], ["Na", "1e", 0.5, 0.5, 0], ["Dy", "1f", 0, 0.5, 0.5], ["Ho", "1g", 0.5, 0, 0.5], ["Te", "2m", 0.2458, 0, 0.7349], ["Te", "2n", 0.2562, 0.5, 0.2656]], "relaxed_in": "r²SCAN+rVV10", "starting_structure": "a calculated one from the Alexandria database"}, "values": {"electron_mass_mₑ": 0.45, "electron_masses_by_direction_mₑ": {"at 3° from a": 0.39, "along b": 0.4, "at 3° from the normal to the ab plane": 0.63}, "electron_density_of_states_mass_mₑ": 1.2, "effective_density_of_conduction_states_at_300_K_per_cm3": 3.2e+19, "conduction_bottom_at": "zone-boundary point k = (0.5, 0.5, −0.5)", "distance_to_the_next_conduction_band_eV": 0.0, "hole_mass_mₑ": 0.52, "hole_masses_by_direction_mₑ": {"along a": 0.37, "along b": 0.38, "normal to the ab plane": 2.4}, "hole_density_of_states_mass_mₑ": 0.98, "effective_density_of_valence_states_at_300_K_per_cm3": 2.4e+19, "valence_top_at": "Γ", "distance_to_the_next_valence_band_eV": 0.01}, "ground_state": {"method": "r²SCAN+rVV10", "program": "our DFT code", "energy_above_hull_meV_per_atom": 0, "magnetic_order_without_4f_moments": "none"}, "notes_on_the_results": {"notes": ["The conduction band comes within 0.02 eV of its bottom at Γ too.", "Two bands meet at the conduction bottom, to within 5 meV.", "The remaining notes are on the crystal's structure and ground state.", "The ground state's band edges weren't searched for again with spin–orbit coupling, so its gap with that may be too wide."]}, "run_times": {"this_property": ["Our DFT code, r²SCAN+rVV10 single point with band energies, 5 runs (8 atoms, 36 k-points): from 6 s (bands at 72 k-points) to 26 s (bands at 255 k-points) on 16 vCPUs (Intel Xeon), summing to 95 s.", "BoltzTraP2, band interpolation and Boltzmann transport (8 atoms, 5 bands, 576 irreducible k-points): 6 s on 4 vCPUs (AMD EPYC).", "Together these used 26 vCPU-minutes."]}}